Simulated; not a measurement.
{"formula": "Cr2IrTe6", "space_group": "C2/m", "property": "orbital make-up of the electronic states", "method": {"name": "r²SCAN+rVV10, with Löwdin's projections of the states", "program": "our DFT code", "known_error": "In our tests on 61 crystals, our DFT code and VASP agreed within 0.05 eV on a centre and 1 point on a share nine times in ten, but another choice of orbitals often changes a share by 10 to 60% of itself, and typically moves a centre by 0.1 eV, or by 0.3 for an early metal's d and 0.7 for a metal's p."}, "notes": ["Our DFT code projects the states on free atoms' orbitals, made orthogonal by Löwdin's method, and our own script averages over energy, so counts and shares are approximate.", "A shell's centre is the mean energy of the middle 80% of its filled states, over all its element's atoms, and its marks are the means around their 10% and 90% points. Its count includes its share of the bonds, so a formally empty shell has one too.", "Energies are from the Fermi level, and states are counted down to −12 eV, or −17 for Cr 3d, Te 5s and Te 5p. A shell may have gaps between its marks, so its centre is a mean and needn't be a level. Weight in a distant band can pull a mark far out, and the centre too.", "Densities of states are of both spins, and are converged to about 5%, except beside narrow peaks and in dips. Those at the Fermi level are averaged over about 0.1 eV, so beside a steep edge they take in its tail.", "The rest of the states lies in shells that aren't named, such as most elements' outer s, or in no orbital, as between the atoms. Most metals' empty p shells aren't projected on, so their neighbours' counts and shares take in part of that weight.", "These states are calculated without spin–orbit coupling, which would split Ir 5d and Te 5p.", "The remaining notes are on the crystal's structure and ground state.", "r²SCAN+rVV10 can give a metal moments that are too large, or that the real one lacks, and can choose the wrong order."], "structure": {"cell": {"a": 13.497, "b": 3.91, "c": 8.896, "beta": 101.44}, "sites": [["Cr", "4i", 0.3294, 0, 0.6616], ["Ir", "2a", 0, 0, 0], ["Te", "4i", 0.0291, 0, 0.3054], ["Te", "4i", 0.3099, 0, 0.3532], ["Te", "4i", 0.3641, 0, 0.9728]], "relaxed_in": "r²SCAN+rVV10", "starting_structure": "a calculated one from the Alexandria database"}, "values": {"filled_shells": {"Cr 3d": {"electrons_per_atom": 4.9, "centre_eV": -1.91, "lower_mark_eV": -4.1, "upper_mark_eV": -0.8}, "Ir 5d": {"electrons_per_atom": 8.1, "centre_eV": -2.79, "lower_mark_eV": -5.1, "upper_mark_eV": -0.8}, "Te 5s": {"electrons_per_atom": 1.8, "centre_eV": -11.2, "lower_mark_eV": -12.3, "upper_mark_eV": -7.6}, "Te 5p": {"electrons_per_atom": 4.2, "centre_eV": -2.85, "lower_mark_eV": -5.1, "upper_mark_eV": -0.7}}, "states_at_the_fermi_level_per_eV_per_atom": 0.51, "mean_states_per_eV_per_atom_in_ranges_from_the_fermi_level": {"−1.5 to 0 eV": 0.93, "−0.3 to 0 eV": 0.52, "0 to 0.3 eV": 0.45, "0 to 1.5 eV": 0.23}, "shares_at_the_fermi_level_percent": {"Te 5p": 68, "Cr 3d": 14, "Ir 5d": 13, "Te 5s": 2, "the rest": 4}, "states_at_the_fermi_level_per_eV_per_atom_of_its_element": {"Cr 3d": 0.33, "Ir 5d": 0.6, "Te 5s": 0.012, "Te 5p": 0.51}}, "ground_state": {"method": "r²SCAN+rVV10", "program": "our DFT code", "energy_above_hull_meV_per_atom": 56, "magnetic_order": "antiferromagnetic"}, "notes_on_the_results": {"notes": ["Within 1.5 eV of the Fermi level the density of states, per eV and atom and averaged over about 0.1 eV, is highest (1.42) at −1.40 eV. Within 1.5 eV of the Fermi level it is lowest (0.050) at +1.25 eV."]}, "run_times": {"this_property": ["Our DFT code, r²SCAN+rVV10 single point with density of states (18 atoms, 10×10×10 k-mesh, 18×18×18 k-mesh for the density of states, spin-polarised): 7.1 min on 32 vCPUs (AMD EPYC)."]}}